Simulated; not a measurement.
{"material": "amorphous SiO₂/largely crystalline HfO₂ with an oxide layer of 50% Nb and 50% Tm, at 10.9×10¹⁴ cations/cm²", "family": "thinner and thicker dipole layers between amorphous silica and largely crystalline hafnia", "design": {"dopant": "Nb", "codopant": "Tm", "share": 50, "cations": 12}, "added_cations_1e14_per_cm2": {"Nb": 5.44, "Tm": 5.44}, "method": "Learned potentials made this structure. NEP89 quenched the two films, and PET-MAD relaxed them, and then, with every mass set to 25 u, melted the middle of the stack at 5000 K, held it at 3200 K for 4.5 ps, cooled it to 1400 K in 9 ps and then to 100 K, and relaxed it. r²SCAN in our DFT code at 500 eV (PAW, Γ point, dipole correction) then relaxed it for up to 12 steps, towards 0.12 eV/Å. Atoms tagged 0 stayed where the potentials put them, and those tagged 2 moved as one body. The undoped stacks' and crystalline oxides' values were calculated beforehand in our DFT code, with the same PAW files. A threshold shift is the vacuum step of a blank, which is the same stack with a layer of HfO₂, less this stack's. The learned potential is poor for open 4f shells, so it melted Lu in place of Tm, and only the DFT relaxation tells the two apart. There Tm is trivalent, with its 4f electrons held in the core, so their levels are left out of the gap. The blank's layer has as many cations as this one. What HSE06 adds to the blank is taken from a blank with eight. No cell was tested for whether bonds still join the silica to the hafnia.", "check_against_measurements": "At this dose the method failed its check. With La, Al and Y, mean shifts from the blank were 0.37 V off, where predicting no shift gives 0.29, though the three came out in the measured order. From the stack with no layer, which wasn't the check's zero, they were 0.20 V off. The measured values were interpolated or scaled from other doses, and the other elements and quantities are unchecked at this one. No measured shift was compared for Nb. No measured shift was compared for Tm.", "limits": "There is no silicon channel, gate metal or fixed charge, and the layer was put at the interface by hand. The potentials have no explicit long-range electrostatics. PET-MAD's energies favour large dipoles more than r²SCAN's do, so it probably exaggerates differences between layers. The slab's free faces can set its gap. The melt's height is fixed by an assumed volume for each oxide, which the added thickness mostly repeats.", "note": "This is one small glass. Its step scatters from glass to glass by 0.6 to 1.2 V, depending on the layer, so only the mean of many is a prediction. A state's shares are as our DFT code divides it among the atoms, and another division would give other shares.", "caution": "Some of these results are doubtful; see the notes after them.", "zero_of_the_shifts": "The blank only adds HfO₂ to HfO₂, which should shift nothing, yet its vacuum step lies 0.41 ± 0.05 V from that of the stack with no layer, for an unknown cause. So the zero of these shifts is unsure by about that much, and those from the blank were mostly more negative than the measured ones. This layer's mean shift is negative from the blank and positive from the stack with no layer, so the calculation doesn't show which way it moves a threshold.", "threshold_shift_of_all_cells_V": {"mean": -0.107, "standard_error": 0.078, "cells": 128, "mean_from_the_stack_with_no_layer": 0.303}, "r2SCAN": {"vacuum_step_hafnia_less_silica_eV": -2.058, "slab_gap_eV": 3.329, "highest_filled_state_shares": {"O": 0.96, "Si": 0.03, "Hf": 0.0, "Tm": 0.01, "Nb": 0.0}, "lowest_empty_state_shares": {"O": 0.33, "Si": 0.0, "Hf": 0.01, "Tm": 0.02, "Nb": 0.64}, "threshold_shift_V": 0.66, "largest_force_left_eV_per_angstrom": 0.07, "dopants": {"Nb": {"effective_coordination_number": 4.41, "oxygen_bond_angstrom": 1.907, "share_of_its_oxygens_on_Si": 0.12, "share_of_its_oxygens_on_Hf": 0.29}, "Tm": {"effective_coordination_number": 5.23, "oxygen_bond_angstrom": 2.191, "share_of_its_oxygens_on_Si": 0.25, "share_of_its_oxygens_on_Hf": 0.36}}, "Si_O_Si_bridges": 43, "oxygens_on_one_Si": 9, "O_O_bonds": 0}, "structure_from_the_learned_potentials": {"cell_angstrom": [10.5, 10.5, 31.0], "elements": "O Si O O O Si Si Si Si O O Si O O Si O O Si O O O Si O O O O O Si Si Si O O O O O Si O Si O Si O O O Si Si O O O Si Si O O Si O Si O O O O O O Si O O Si O O O O O O Si Hf O O Hf O Hf O Hf O O Hf O Hf O O O O O Hf Hf Hf O O Hf O O O Hf O Hf O Hf O O O O Hf Hf Hf Hf O Hf O O O Hf O O O O O Hf O Hf O O O O Hf O O O O Hf O O O O O Hf O O O O O Tm Nb O Tm O Tm O Nb Nb O O O O O O Nb Nb O O Tm O Tm O O Nb O O O O Tm O O O", "tags": "000101101000011110101101111000110100010111000001100111101000011001010111222211211122221111112221221122221111221112222112212122111112211121222211111111111111111111111111111111111111", "positions_angstrom": [[9.705, 2.914, 5.307], [5.353, 4.503, 6.718], [2.316, 9.972, 5.832], [6.227, 3.033, 10.258], [0.91, 6.389, 7.648], [0.499, 8.859, 9.283], [5.897, 8.876, 11.009], [0.956, 6.766, 6.048], [3.656, 7.483, 12.581], [6.154, 0.969, 7.913], [7.594, 1.298, 5.745], [10.492, 2.656, 8.457], [0.578, 3.699, 7.362], [9.084, 6.388, 10.44], [4.826, 2.585, 10.963], [1.441, 7.6, 9.702], [2.448, 0.87, 11.556], [9.18, 1.547, 6.084], [5.396, 9.929, 9.92], [6.654, 5.392, 6.338], [1.183, 4.074, 11.858], [2.346, 10.402, 12.929], [1.204, 1.643, 8.835], [2.748, 8.838, 12.746], [7.908, 8.754, 14.251], [0.747, 10.441, 13.333], [7.107, 6.553, 16.16], [7.882, 5.614, 7.344], [3.874, 9.891, 6.368], [2.011, 6.292, 8.833], [9.418, 8.686, 9.276], [6.279, 5.531, 10.594], [5.508, 2.968, 6.201], [2.8, 6.18, 12.085], [10.183, 0.298, 5.734], [0.75, 9.684, 6.297], [4.953, 0.424, 5.666], [8.384, 7.492, 9.532], [9.308, 1.839, 7.682], [2.536, 4.793, 11.3], [0.744, 9.98, 10.43], [3.796, 3.811, 11.33], [0.666, 5.363, 5.225], [6.073, 1.426, 6.348], [3.725, 6.947, 6.531], [9.153, 5.271, 6.499], [5.13, 4.514, 8.339], [2.188, 5.008, 9.723], [10.256, 3.468, 11.378], [10.303, 4.247, 6.04], [4.221, 5.457, 6.073], [10.049, 3.445, 9.778], [1.259, 0.973, 10.429], [8.566, 0.329, 12.808], [6.321, 4.438, 9.455], [3.804, 10.355, 7.932], [1.133, 9.064, 16.495], [2.442, 7.147, 5.595], [4.506, 8.368, 6.293], [0.769, 9.697, 7.93], [0.193, 8.203, 5.831], [7.292, 10.042, 13.539], [6.287, 9.652, 12.35], [7.91, 7.113, 7.994], [4.909, 0.551, 8.882], [4.75, 7.813, 11.444], [7.689, 4.542, 8.565], [4.176, 1.716, 9.728], [3.37, 6.848, 8.127], [3.195, 0.544, 14.152], [7.169, 8.098, 10.431], [10.008, 0.942, 13.081], [0.879, 6.55, 25.336], [0.871, 2.547, 23.768], [0.879, 5.073, 23.952], [4.377, 1.296, 25.349], [0.627, 0.716, 20.706], [2.572, 10.281, 20.378], [2.629, 5.399, 25.768], [1.036, 2.34, 21.71], [4.396, 6.088, 19.795], [6.693, 5.677, 13.691], [6.126, 3.959, 24.242], [6.129, 0.147, 25.775], [0.875, 1.292, 25.348], [7.875, 10.326, 23.954], [8.781, 4.18, 15.88], [4.413, 0.659, 20.264], [2.579, 8.952, 22.033], [9.67, 8.856, 22.011], [6.227, 4.943, 20.272], [4.429, 2.29, 21.581], [7.878, 6.548, 25.339], [4.374, 7.796, 23.761], [0.877, 10.328, 23.947], [9.604, 4.88, 20.424], [2.626, 2.589, 25.723], [7.872, 2.549, 23.763], [7.056, 2.417, 16.343], [1.374, 2.539, 18.041], [6.13, 7.839, 25.716], [7.876, 1.297, 25.347], [4.378, 10.324, 23.96], [2.627, 3.957, 24.247], [0.919, 3.447, 20.039], [2.164, 6.944, 18.107], [2.698, 3.732, 21.943], [2.165, 0.753, 18.522], [6.127, 9.21, 24.244], [9.626, 9.213, 24.233], [6.318, 10.355, 20.519], [2.608, 4.917, 20.204], [6.106, 1.237, 22.012], [4.378, 6.543, 25.344], [2.621, 7.842, 25.714], [9.62, 2.593, 25.725], [7.873, 7.798, 23.754], [0.884, 7.484, 21.608], [6.639, 4.673, 18.113], [9.628, 5.404, 25.766], [4.376, 5.072, 23.953], [6.096, 3.767, 22.088], [9.628, 7.844, 25.704], [4.356, 7.546, 21.57], [4.374, 2.545, 23.763], [2.626, 9.21, 24.239], [9.619, 6.332, 21.911], [8.39, 0.301, 16.273], [9.676, 3.427, 22.073], [5.981, 8.967, 22.079], [7.871, 7.515, 21.6], [9.628, 0.149, 25.764], [6.127, 5.397, 25.767], [7.639, 8.832, 20.127], [4.686, 3.501, 19.927], [7.762, 2.443, 21.739], [2.622, 0.147, 25.767], [2.696, 6.409, 21.756], [7.877, 5.076, 23.951], [0.879, 7.798, 23.75], [6.124, 2.59, 25.718], [9.625, 3.961, 24.248], [7.872, 3.66, 20.222], [4.075, 8.636, 19.826], [8.188, 0.817, 20.766], [4.613, 6.108, 16.976], [1.988, 2.216, 16.273], [4.724, 3.758, 17.463], [5.55, 5.94, 15.034], [0.035, 1.747, 11.58], [8.206, 8.507, 16.267], [4.971, 4.122, 15.256], [7.832, 5.615, 11.9], [6.087, 6.425, 21.721], [8.906, 2.121, 16.02], [6.393, 0.544, 16.903], [6.376, 9.207, 16.968], [9.003, 3.918, 12.189], [0.986, 8.664, 19.818], [6.539, 0.831, 18.689], [3.775, 8.949, 17.075], [9.523, 9.185, 18.116], [3.914, 7.486, 18.09], [0.469, 8.041, 17.801], [2.712, 1.203, 21.906], [9.932, 2.166, 17.533], [2.686, 0.22, 16.356], [4.314, 7.053, 14.034], [4.888, 1.958, 14.345], [9.872, 1.956, 14.333], [5.155, 1.901, 12.344], [8.295, 5.268, 17.24], [9.623, 4.737, 18.401], [0.86, 5.977, 20.159], [7.97, 6.154, 20.012], [9.646, 6.9, 16.957], [9.573, 9.919, 20.094], [2.747, 4.059, 18.287], [4.645, 1.389, 16.57], [6.408, 0.49, 14.552]]}, "structure_after_r2SCAN": {"cell_angstrom": [10.5, 10.5, 31.0], "elements": "O Si O O O Si Si Si Si O O Si O O Si O O Si O O O Si O O O O O Si Si Si O O O O O Si O Si O Si O O O Si Si O O O Si Si O O Si O Si O O O O O O Si O O Si O O O O O O Si Hf O O Hf O Hf O Hf O O Hf O Hf O O O O O Hf Hf Hf O O Hf O O O Hf O Hf O Hf O O O O Hf Hf Hf Hf O Hf O O O Hf O O O O O Hf O Hf O O O O Hf O O O O Hf O O O O O Hf O O O O O Tm Nb O Tm O Tm O Nb Nb O O O O O O Nb Nb O O Tm O Tm O O Nb O O O O Tm O O O", "tags": "000101101000011110101101111000110100010111000001100111101000011001010111222211211122221111112221221122221111221112222112212122111112211121222211111111111111111111111111111111111111", "positions_angstrom": [[9.705, 2.914, 5.307], [5.353, 4.503, 6.718], [2.316, 9.972, 5.832], [6.244, 3.018, 10.231], [0.91, 6.389, 7.648], [0.496, 8.861, 9.28], [5.905, 8.838, 10.962], [0.956, 6.766, 6.048], [3.683, 7.466, 12.527], [6.154, 0.969, 7.913], [7.594, 1.298, 5.745], [10.492, 2.656, 8.457], [0.578, 3.699, 7.362], [9.166, 6.381, 10.342], [4.844, 2.571, 10.926], [1.437, 7.6, 9.7], [2.476, 0.85, 11.501], [9.18, 1.547, 6.084], [5.433, 9.919, 9.891], [6.654, 5.392, 6.338], [1.225, 4.042, 11.846], [2.376, 10.374, 12.86], [1.204, 1.643, 8.835], [2.758, 8.804, 12.688], [8.007, 8.723, 14.107], [0.775, 10.418, 13.267], [7.223, 6.527, 16.032], [7.882, 5.614, 7.344], [3.874, 9.891, 6.368], [2.011, 6.292, 8.833], [9.408, 8.729, 9.263], [6.304, 5.517, 10.595], [5.508, 2.968, 6.201], [2.815, 6.156, 12.082], [10.183, 0.298, 5.734], [0.75, 9.684, 6.297], [4.953, 0.424, 5.666], [8.418, 7.502, 9.5], [9.308, 1.839, 7.682], [2.565, 4.775, 11.285], [0.733, 9.978, 10.429], [3.832, 3.799, 11.334], [0.666, 5.363, 5.225], [6.073, 1.426, 6.348], [3.725, 6.947, 6.531], [9.153, 5.271, 6.499], [5.13, 4.514, 8.339], [2.209, 5.004, 9.715], [10.286, 3.474, 11.363], [10.303, 4.247, 6.04], [4.221, 5.457, 6.073], [10.06, 3.459, 9.77], [1.266, 0.964, 10.402], [8.595, 0.301, 12.663], [6.327, 4.431, 9.449], [3.804, 10.355, 7.932], [1.272, 8.974, 16.374], [2.442, 7.147, 5.595], [4.506, 8.368, 6.293], [0.769, 9.697, 7.93], [0.193, 8.203, 5.831], [7.346, 10.011, 13.428], [6.27, 9.597, 12.319], [7.91, 7.113, 7.994], [4.909, 0.551, 8.882], [4.737, 7.785, 11.352], [7.689, 4.542, 8.565], [4.168, 1.727, 9.695], [3.37, 6.848, 8.127], [3.242, 0.508, 14.072], [7.202, 8.043, 10.451], [10.032, 0.908, 12.991], [0.981, 6.551, 25.174], [0.973, 2.549, 23.606], [0.981, 5.074, 23.79], [4.479, 1.297, 25.186], [0.712, 0.727, 20.589], [2.665, 10.308, 20.24], [2.731, 5.4, 25.606], [1.139, 2.364, 21.549], [4.508, 6.088, 19.675], [6.736, 5.576, 13.643], [6.228, 3.96, 24.08], [6.231, 0.149, 25.612], [0.977, 1.294, 25.185], [7.977, 10.328, 23.791], [8.841, 4.136, 15.75], [4.503, 0.679, 20.104], [2.684, 8.967, 21.88], [9.771, 8.865, 21.842], [6.338, 4.941, 20.124], [4.531, 2.309, 21.408], [7.98, 6.55, 25.176], [4.476, 7.798, 23.598], [0.979, 10.329, 23.784], [9.702, 4.873, 20.263], [2.728, 2.591, 25.56], [7.974, 2.55, 23.6], [7.092, 2.378, 16.279], [1.445, 2.572, 17.874], [6.232, 7.84, 25.554], [7.978, 1.299, 25.184], [4.48, 10.325, 23.797], [2.729, 3.959, 24.084], [1.013, 3.48, 19.885], [2.344, 6.94, 18.018], [2.806, 3.755, 21.762], [2.226, 0.791, 18.394], [6.229, 9.212, 24.082], [9.728, 9.215, 24.07], [6.398, 10.343, 20.382], [2.673, 4.963, 20.015], [6.192, 1.247, 21.852], [4.48, 6.545, 25.181], [2.723, 7.843, 25.551], [9.722, 2.595, 25.562], [7.975, 7.8, 23.591], [0.978, 7.502, 21.447], [6.755, 4.663, 17.985], [9.73, 5.405, 25.604], [4.478, 5.074, 23.791], [6.197, 3.772, 21.932], [9.73, 7.846, 25.541], [4.47, 7.534, 21.431], [4.476, 2.546, 23.601], [2.728, 9.211, 24.076], [9.728, 6.329, 21.759], [8.466, 0.25, 16.163], [9.776, 3.432, 21.918], [6.088, 8.962, 21.94], [7.98, 7.514, 21.441], [9.73, 0.151, 25.602], [6.229, 5.399, 25.604], [7.732, 8.824, 19.968], [4.847, 3.48, 19.738], [7.86, 2.436, 21.578], [2.724, 0.148, 25.605], [2.777, 6.428, 21.582], [7.979, 5.078, 23.788], [0.981, 7.8, 23.587], [6.226, 2.591, 25.555], [9.727, 3.962, 24.085], [7.98, 3.654, 20.069], [4.248, 8.651, 19.706], [8.273, 0.8, 20.632], [4.758, 6.102, 16.891], [2.072, 2.221, 16.125], [4.861, 3.684, 17.37], [5.598, 5.923, 14.959], [0.06, 1.747, 11.537], [8.355, 8.469, 16.128], [5.005, 4.111, 15.171], [7.905, 5.698, 11.855], [6.203, 6.425, 21.577], [8.938, 2.094, 15.926], [6.462, 0.452, 16.753], [6.477, 9.116, 16.809], [9.051, 3.961, 12.18], [1.11, 8.682, 19.666], [6.644, 0.741, 18.538], [3.891, 8.973, 16.983], [9.649, 9.113, 17.952], [4.088, 7.506, 17.981], [0.605, 7.96, 17.676], [2.812, 1.229, 21.745], [9.998, 2.132, 17.419], [2.752, 0.201, 16.252], [4.389, 7.063, 13.966], [4.942, 1.95, 14.265], [9.877, 1.924, 14.232], [5.176, 1.816, 12.264], [8.396, 5.258, 17.095], [9.732, 4.696, 18.25], [0.927, 6.025, 19.961], [8.08, 6.156, 19.854], [9.789, 6.835, 16.804], [9.67, 9.927, 19.91], [2.86, 4.056, 18.146], [4.713, 1.325, 16.46], [6.495, 0.472, 14.458]]}, "notes_on_the_results": {"known_limit": "Where our DFT code holds a lanthanide's 4f shell in the core, it uses pslibrary's PAW files with an added f projector. That projector was set by agreement with VASP, so a repeat in VASP isn't wholly independent. "}, "run_times": ["melt and quench of 2 cells with the learned potential PET-MAD, 64 runs (180 atoms): 2,581 to 5,042 s each on 4 vCPUs (AMD EPYC, Intel Xeon).", "r²SCAN relaxation in our DFT code, 128 runs (180 atoms): 157 to 736 s each on 16 vCPUs (AMD EPYC, Intel Xeon).", "HSE06 single point in our DFT code, 4 runs (180 atoms): 952 to 1,019 s each on 16 vCPUs (AMD EPYC)."]}